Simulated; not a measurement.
{"subject": "A step of wet etching: the Ge–Ge bond of GeH₃–GeH₃, attacked in water by H₃O⁺ (hydrolysis), with 3 further water molecules", "context": "The cluster is a free molecule that stands for one site of germanium, with no lattice to hold it. The etchant is met in acid baths. Clusters and etchants are crossed systematically, so this needn't be a workable etch, and one step's rate isn't a film's etch rate.", "cluster_smiles": "[GeH3:1][GeH3:2]", "etchant_smiles": "[OH3+:3]", "numbered_atoms": "1 is the centre, 2 leaves it, and 3 or an atom like it attacks. Protons on N, O, S and halogens are free to move, so the names are of the starting forms.", "total_charge": 1, "method": {"search": "A learned potential (OrbMol-v2), with a correction for the solvent that we fitted to DFT, searched at random for the complexes, intermediates and saddles, with protons passing directly or by way of the other molecules. It kept only paths on which the named etchant breaks the named bond, though a water may bind the centre too, and which leave the cluster's other bonds whole. So an attack by another of the molecules, on another bond or on a capping group may be faster. Most of that search ran on a quicker network that we taught to copy the potential, which then refined the lowest. All structures are closed shells, so no path by way of radicals, or of the solid's own electrons and holes, was searched.", "structures_and_vibrations": "B3LYP-D4 in PySCF, in a C-PCM continuum of water with SMD's radii (but at least 2 Å for metals), then converged the lowest candidates, followed each saddle downhill to both its ends by relaxations in short steps, and gave the vibrations, by differences of its forces. Its basis is def2-SVP on H to F, and def2-TZVP on heavier atoms without the main groups' f functions, with diffuse functions on N, chalcogens and halogens. Every structure, vibration and energy here is from DFT or beyond. ", "energies": "Final energies are single points by PySCF, in the def2-TZVPD basis with density fitting, in SMD's continuum of water at 25 °C, with SMD18's radii for Br and I and at least 2 Å for each metal. Elements past Kr have def2's scalar-relativistic core potentials, and there is no other relativity, no spin–orbit coupling and no counterpoise correction. The second continuum is C-PCM, with 1.2 times the van der Waals radii (1.32 Å for H, and at least 2.4 Å for metals) and no surface tensions. The values in a vacuum are on the same structures. There most ions with two or more negative charges don't bind their last electrons, which only the basis holds in. CCSD(T) is a composite estimate of its basis limit in a vacuum, with ωB97M-V's solvation energy added: Hartree–Fock in quadruple zeta, MP2's correlation extrapolated from triple and quadruple zeta (both by PySCF), and Psi4's DLPNO-CCSD(T) less its local MP2 in triple zeta, with its normal cut-offs, but for a tight one on pairs and looser ones on triples. The bases are jun-cc-pV(n+d)Z for H, B to F and Al to Cl, cc-pwCVnZ for the d block, and aug-cc-pwCVnZ less its highest diffuse shell for the heavier p block, with core potentials from Cu on. The d block's outer cores and the heavier p block's d shells are correlated, and other cores are frozen. On 14 small reactions of ours, the local approximation was 0.014 eV (0.6% of their mean size) from canonical CCSD(T) on average, and at most 0.04 eV (3%), and bound every complex a little too weakly.", "charges_and_bond_orders": "Charges, Wiberg's bond orders (both in intrinsic atomic orbitals) and frontier levels are ωB97M-V's in SMD. Atoms are numbered by their lines in that point's own structure, and angles are in degrees.", "free_energies": "A free energy adds to each method's energy the zero-point and thermal terms of a rigid rotor and harmonic oscillator, with Grimme's free-rotor entropy for soft modes, at 1 mol/L. Each state is the lowest arrangement that was found for it, with no symmetry number or entropy of conformers, so values are for one bond. Changes of conformer and of hydrogen bonds, the moves of protons away from an intermediate's centre or within the reactants' and products' complexes, and a metal's uptake of water are all taken to be fast.", "barriers_and_rates": "The barrier is the largest rise in free energy along the path, from the separate reactants, their complex, or any intermediate that is reached before that rise's top. B3LYP-D4, with estimated thermal terms, judges which minima off the path are so reached. But where such a minimum seemed deep enough to raise the barrier, and its way in lay within about 30 kJ/mol of that top, ωB97M-V at 25 °C settles it for all methods. Every method's barrier is along the path that is lowest by ωB97M-V, which needn't be its own lowest. Rates are Eyring's, with no tunnelling or recrossing. The continuum is that of pure water at 25 °C at every temperature, which is a rough stand-in for a hot or concentrated bath, and its own entropy is counted in the energy. Bringing molecules together costs a gas's entropy here, so a barrier from the separate reactants probably grows too fast with temperature, by roughly 15 kJ/mol in 100 K, and these rates give no reliable activation energy."}, "known_errors": "These calculations missed their check against measurements, in every method. On 31 measured rates of molecules in water, ωB97M-V's barriers are 13 kJ/mol (17%) off on average, which is over a hundredfold in rate. It orders 49 of 53 clearly different pairs of molecules' rates rightly, but its differences are about as far off as the measured ones are large. Against 19 etch rates of Si, Ge and their compounds, each taken as one site's barrier, it's 27 kJ/mol (30%) off, and orders only 16 of 21 clear pairs rightly, so it doesn't predict selectivities. Its 22 activation energies are 30 kJ/mol (51%) too low on average. No molecule tested an oxidation, fluoride's attack on Si, or any bond of Si or Ge but Si–O, and nothing tested HfO₂, ZrO₂, a low-k film or any III–V compound but AlN. For bonds of Ge, ωB97M-V rightly makes SiGe slower than Si in TMAH, but with a barrier 40 kJ/mol (46%) too high. That of Ge in H₂O₂ is 57 (83%) too high, which wrongly makes it slower than Si there, though it really etches far faster. Water's own path also runs in such a bath, so a barrier above water's doesn't mean that this etchant slows the step. In our own tests, three new searches in place of the one, with an earlier and less thorough way of following them up, moved 102 barriers by 4 kJ/mol (6%) on average, 13 of them by over 10, and by at most 26. Converging and vibrating the structures again in a triple-zeta basis on every atom moved 21 smaller cases' barriers by 1.2 kJ/mol (1.4%) on average, and by at most 4. The forces leave out the grid's response. Adding it, on a finer grid, moved 34 structures' free energies by 0.3 kJ/mol on average (0.4% of a typical barrier), and by at most 3.", "separate_reactants": {"about": "The zero of every level is the cluster alone at 1 mol/L, and the etchant together with its waters at 1 mol/L, each in the continuum.", "cluster": {"centre": "Ge1", "centre's_charge": 0.27, "centre's_neighbours": [{"atoms": "Ge1–Ge2", "group": "GeH₃, which leaves", "length_ang": 2.433, "bond_order": 1.0, "charge": 0.27}, {"atoms": "Ge1–H3", "group": "H", "length_ang": 1.543, "bond_order": 0.97, "charge": -0.09, "angle_from_the_leaving_atom": 111}, {"atoms": "Ge1–H4", "group": "H", "length_ang": 1.543, "bond_order": 0.97, "charge": -0.09, "angle_from_the_leaving_atom": 111}, {"atoms": "Ge1–H5", "group": "H", "length_ang": 1.543, "bond_order": 0.97, "charge": -0.09, "angle_from_the_leaving_atom": 111}], "highest_filled_eV": -9.832, "lowest_empty_eV": 1.434}, "etchant_with_its_waters": {"molecules": "H₃O⁺ + 3 H₂O", "highest_filled_eV": -12.24, "imaginary_modes_counted_as_real_per_cm": ["30i"]}}, "mechanism": "direct: no adduct of the new group was found to lie on the path", "lowest_path_found": [{"point": "the reactants' complex", "molecules": "Ge₂H₆ + H₃O⁺ + 3 H₂O", "free_energy_at_25_C_kJ_per_mol": {"ωB97M-V": 34.4, "PBE0-D3(BJ)": 31.1, "r²SCAN-D4": 34.3, "LC-ωPBE-D3(BJ)": 32.6, "ωB97M-V in C-PCM": 53.2}, "energy_without_thermal_terms_by_ωB97M-V_kJ_per_mol": -21.9, "centre": "Ge1", "centre's_charge": 0.26, "centre's_neighbours": [{"atoms": "Ge1–Ge2", "group": "GeH₃, which leaves", "length_ang": 2.434, "bond_order": 1.0, "charge": 0.26}, {"atoms": "Ge1–H7", "group": "H", "length_ang": 1.542, "bond_order": 0.97, "charge": -0.09, "angle_from_the_leaving_atom": 111}, {"atoms": "Ge1–H8", "group": "H", "length_ang": 1.543, "bond_order": 0.97, "charge": -0.09, "angle_from_the_leaving_atom": 111}, {"atoms": "Ge1–H9", "group": "H", "length_ang": 1.543, "bond_order": 0.97, "charge": -0.08, "angle_from_the_leaving_atom": 110}]}, {"point": "saddle 1", "what": "Between the two ends of its descents, Ge1–O4 forms, Ge1–Ge2 breaks, H19 moves from O5 to Ge2 and H21 moves from O6 to O5.", "unstable_mode_per_cm": "1324i", "that_mode_mostly_changes": ["O5–H19", "Ge2–H19"], "free_energy_at_25_C_kJ_per_mol": {"ωB97M-V": 192.7, "PBE0-D3(BJ)": 187.9, "r²SCAN-D4": 179.4, "LC-ωPBE-D3(BJ)": 201.4, "ωB97M-V in C-PCM": 200.8}, "energy_without_thermal_terms_by_ωB97M-V_kJ_per_mol": 147.2, "centre": "Ge1", "centre's_charge": 0.67, "centre's_neighbours": [{"atoms": "Ge1–Ge2", "group": "GeH₃, which leaves", "length_ang": 2.974, "bond_order": 0.3, "charge": 0.0}, {"atoms": "Ge1–O4", "group": "OH₂", "length_ang": 2.076, "bond_order": 0.39, "charge": -0.68, "hydrogen_bonds_accepted": 0, "angle_from_the_leaving_atom": 170}, {"atoms": "Ge1–H7", "group": "H", "length_ang": 1.524, "bond_order": 0.94, "charge": -0.05, "angle_from_the_leaving_atom": 76}, {"atoms": "Ge1–H8", "group": "H", "length_ang": 1.521, "bond_order": 0.95, "charge": -0.06, "angle_from_the_leaving_atom": 92}, {"atoms": "Ge1–H9", "group": "H", "length_ang": 1.523, "bond_order": 0.95, "charge": -0.07, "angle_from_the_leaving_atom": 92}], "other_changing_bonds": [{"atoms": "Ge2–H19", "length_ang": 1.871, "bond_order": 0.46}, {"atoms": "O5–H19", "length_ang": 1.253, "bond_order": 0.38}], "other_imaginary_modes_counted_as_real_per_cm": ["6i"]}, {"point": "the products' complex", "molecules": "GeH₅O⁺ + GeH₄ + 3 H₂O", "free_energy_at_25_C_kJ_per_mol": {"ωB97M-V": 41.2, "PBE0-D3(BJ)": 51.0, "r²SCAN-D4": 46.3, "LC-ωPBE-D3(BJ)": 44.2, "ωB97M-V in C-PCM": 55.5}, "energy_without_thermal_terms_by_ωB97M-V_kJ_per_mol": -8.7, "centre": "Ge1", "centre's_charge": 0.84, "centre's_neighbours": [{"atoms": "Ge1–Ge2", "group": "GeH₄, which leaves", "length_ang": 4.303, "bond_order": 0, "charge": 0.39}, {"atoms": "Ge1–O5", "group": "OH₂", "length_ang": 1.892, "bond_order": 0.6, "charge": -0.69, "hydrogen_bonds_accepted": 0}, {"atoms": "Ge1–H7", "group": "H", "length_ang": 1.527, "bond_order": 0.96, "charge": -0.08}, {"atoms": "Ge1–H8", "group": "H", "length_ang": 1.527, "bond_order": 0.96, "charge": -0.07}, {"atoms": "Ge1–H9", "group": "H", "length_ang": 1.528, "bond_order": 0.96, "charge": -0.07}], "imaginary_modes_counted_as_real_per_cm": ["20i"]}], "barrier": {"at_25_C_kJ_per_mol": {"ωB97M-V": 192.7, "PBE0-D3(BJ)": 187.9, "r²SCAN-D4": 179.4, "LC-ωPBE-D3(BJ)": 201.4, "ωB97M-V in C-PCM": 200.8}, "range_over_the_methods_kJ_per_mol": 22.0, "that_range_as_percent_of_ωB97M-V's_barrier": 11, "by_ωB97M-V_it_runs": "from the separate reactants to saddle 1", "its_parts_by_ωB97M-V_kJ_per_mol": {"energy_in_a_vacuum": 160.8, "the_continuum": -13.6, "zero_point_energy": -3.4, "thermal_enthalpy": -1.2, "minus_T_times_entropy": 50.0}, "the_same_rise_by_the_structures'_B3LYP-D4_kJ_per_mol": 196.0}, "rates": [{"celsius": 25, "barrier_by_ωB97M-V_kJ_per_mol": 192.7, "log10_of_the_rate_per_second_with_1_mol_per_L_of_etchant": {"ωB97M-V": -21.0, "PBE0-D3(BJ)": -20.1, "r²SCAN-D4": -18.6, "LC-ωPBE-D3(BJ)": -22.5, "ωB97M-V in C-PCM": -22.4}, "log10_of_the_dilute_rate_constant_from_the_separate_reactants_by_ωB97M-V_L_per_mol_s": -21.0}, {"celsius": 80, "barrier_by_ωB97M-V_kJ_per_mol": 201.8, "log10_of_the_rate_per_second_with_1_mol_per_L_of_etchant": {"ωB97M-V": -17.0, "PBE0-D3(BJ)": -16.3, "r²SCAN-D4": -15.0, "LC-ωPBE-D3(BJ)": -18.3, "ωB97M-V in C-PCM": -18.2}}, {"celsius": 160, "barrier_by_ωB97M-V_kJ_per_mol": 214.7, "log10_of_the_rate_per_second_with_1_mol_per_L_of_etchant": {"ωB97M-V": -12.9, "PBE0-D3(BJ)": -12.4, "r²SCAN-D4": -11.3, "LC-ωPBE-D3(BJ)": -14.0, "ωB97M-V in C-PCM": -13.9}}], "net_reaction": {"about": "That bond's reaction with the neutral reagent, between separate molecules in the continuum with no explicit water, each at 1 mol/L but for water, which is pure. Against eight measured equilibria, ωB97M-V's net reactions are 28 kJ/mol (109%) too favourable for the four in which HF replaces a borate's OH, and 6 (47%) off on average for the rest.", "smiles": "O + [GeH3][GeH3] >> [GeH4] + [OH][GeH3]", "free_energy_at_25_C_kJ_per_mol": {"ωB97M-V": 3.9, "PBE0-D3(BJ)": 15.5, "r²SCAN-D4": 6.5, "LC-ωPBE-D3(BJ)": 7.5, "CCSD(T)": 9.5, "ωB97M-V in C-PCM": 4.6}, "energy_without_thermal_terms_by_ωB97M-V_kJ_per_mol": 20.7}, "other_saddles_or_held_points": {"about": "These are the structures' own B3LYP-D4 energies, with no thermal terms, above the reactants' complex. None is on the paths above.", "list": [{"between": ["the products' complex", "an intermediate with the bond broken and nothing in its place"], "is_a_saddle": false, "energy_kJ_per_mol": 123.7, "changing_bonds_ang": ["Ge–O 3.46"]}, {"between": ["the products' complex", "an intermediate with the bond broken and a new group on the centre"], "is_a_saddle": true, "energy_kJ_per_mol": 166.9, "changing_bonds_ang": ["Ge–H 2.00", "O–H 1.09", "O–H 1.38", "O–H 1.12"]}, {"between": ["the reactants' complex", "a side reaction's product"], "is_a_saddle": true, "energy_kJ_per_mol": 169.4, "changing_bonds_ang": ["Ge–Ge 2.71", "Ge–H 1.86", "O–H 1.50"]}, {"between": ["the products' complex", "an intermediate with the bond broken and a new group on the centre"], "is_a_saddle": true, "energy_kJ_per_mol": 178.2, "changing_bonds_ang": ["Ge–H 2.07", "O–H 1.25", "O–H 1.08", "O–H 1.17"]}, {"between": ["the reactants' complex", "an intermediate with the bond broken and a new group on the centre"], "is_a_saddle": false, "energy_kJ_per_mol": 190.8, "changing_bonds_ang": ["Ge–Ge 4.39"]}, {"between": ["the reactants' complex", "an intermediate with the bond broken and a new group on the centre"], "is_a_saddle": false, "energy_kJ_per_mol": 199.1, "changing_bonds_ang": ["Ge–Ge 4.40"]}]}, "starts_in_the_search": 8328, "series": ["Ge–GeH₃, with H or GeH₃ on the centre, in which what changes is the number of GeH₃ groups on the centre", "Ge–GeH₃, with H or OH on the centre, in which what changes is the number of OH groups on the centre", "Ge–GeH₃, with H or F on the centre, in which what changes is the number of F groups on the centre", "MH₃–M′H₃, in which what changes is the elements M and M′", "GeH₃–GeH₃ with each etchant"], "structures_ang": {"the separate cluster": ["Ge -0.333 -0.964 0.664", "Ge 0.333 0.964 -0.664", "H 0.904 -1.778 1.098", "H -1.261 -1.890 -0.148", "H -1.086 -0.516 1.933", "H -0.903 1.782 -1.091", "H 1.267 1.886 0.146", "H 1.079 0.516 -1.937"], "the reactants' complex": ["Ge -0.924 -0.674 1.762", "Ge 0.534 -2.444 0.947", "O -0.999 -0.836 -2.097", "O 0.163 1.395 -1.529", "O -1.385 2.757 0.014", "O 2.349 0.914 -0.252", "H -0.151 0.651 1.923", "H -2.095 -0.434 0.787", "H -1.516 -1.057 3.135", "H 1.580 -2.821 2.016", "H -0.286 -3.704 0.604", "H 1.285 -2.002 -0.327", "H -0.340 -1.549 -2.064", "H -1.623 -1.048 -1.383", "H -0.299 0.505 -1.741", "H 1.034 1.195 -1.032", "H -0.444 1.939 -0.910", "H -1.146 3.698 0.051", "H -1.289 2.435 0.926", "H 2.412 -0.035 -0.054", "H 3.142 1.115 -0.777"], "saddle 1": ["Ge -0.403 0.367 -1.141", "Ge -1.734 2.711 0.116", "O 1.766 -2.554 -0.576", "O 0.472 -1.085 -2.339", "O -0.426 0.827 2.148", "O 1.153 -1.218 1.832", "H -1.039 1.097 -2.318", "H 0.961 0.801 -0.626", "H -1.240 -0.618 -0.335", "H -2.095 3.570 1.367", "H -3.109 2.456 -0.566", "H -1.016 3.721 -0.825", "H 1.329 -1.661 0.971", "H 2.728 -2.584 -0.707", "H 1.490 -3.484 -0.524", "H -0.158 -1.616 -2.857", "H 0.983 -1.726 -1.755", "H 0.112 1.487 2.619", "H -0.847 1.405 1.119", "H 0.889 -1.930 2.436", "H 0.184 0.033 1.961"], "the products' complex": ["Ge 2.659 -0.245 -1.068", "Ge -1.573 -0.143 -1.840", "O 0.086 -1.728 1.404", "O 0.255 1.991 0.982", "O 1.782 -0.010 0.593", "O -1.720 0.299 1.914", "H 1.943 0.717 -2.013", "H 2.435 -1.728 -1.351", "H 4.102 0.138 -0.743", "H -2.774 -0.289 -0.888", "H -2.046 -0.363 -3.289", "H -0.980 1.269 -1.705", "H -0.505 -1.188 -1.485", "H -0.643 -1.098 1.626", "H -0.253 -2.247 0.657", "H -0.526 1.494 1.328", "H -0.042 2.368 0.138", "H 1.146 -0.771 0.885", "H 1.225 0.854 0.704", "H -2.502 0.257 1.339", "H -2.068 0.422 2.812"]}, "run_times": ["search by a learned potential (OrbMol-v2) plus a model of solvation, 2 runs (13 to 21 atoms): 310 to 1,030 s each on 16 vCPUs (AMD EPYC).", "convergence of saddles, with the descents to their ends, by B3LYP-D4 in C-PCM water, in PySCF, 7 runs (21 atoms): 338 to 997 s each on 8 vCPUs (Intel Xeon).", "relaxation of the lowest candidates by B3LYP-D4 in C-PCM water, in PySCF, 3 runs (21 atoms): 296 to 542 s each on 8 vCPUs (Intel Xeon).", "vibrations by B3LYP-D4 in C-PCM water, in PySCF, 3 runs (21 atoms): 389 to 479 s each on 16 vCPUs (AMD EPYC).", "def2-TZVPD single points in PySCF, in four functionals in SMD water, and in ωB97M-V also in C-PCM and a vacuum, 12 runs (3 to 21 atoms): 18 to 639 s each on 4 vCPUs (AMD EPYC, Intel Xeon).", "search by a learned potential (OrbMol-v2) plus a model of solvation, 4 runs (3 to 8 atoms): 10 to 21 s each on 4 vCPUs (AMD EPYC).", "relaxation of the lowest candidates by B3LYP-D4 in C-PCM water, in PySCF, 5 runs (3 to 13 atoms): 17 to 107 s each on 4 vCPUs (AMD EPYC).", "vibrations by B3LYP-D4 in C-PCM water, in PySCF, 5 runs (3 to 13 atoms): 7 to 149 s each on 4 vCPUs (AMD EPYC, Intel Xeon)."]}